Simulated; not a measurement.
{"formula": "Ba3Al2As4", "space_group": "Pnma", "property": "band gap under pressure", "method": {"name": "r²SCAN+rVV10, from cells of slightly less and more volume with the shape and atoms relaxed, at 0 K", "program": "dft", "known_error": "In our tests of r²SCAN on nine mostly stiff crystals without moments, the gap's dE/d ln V was on average 1.0 eV from the measured one and its dE/dP 7 meV per GPa, though a soft crystal's error per GPa can be many times that."}, "notes": ["The remaining notes are on the crystal's structure and ground state.", "The gap in r²SCAN+rVV10 is typically 20 to 30% too narrow, by our tests."], "caution": "Some of these results are doubtful; see the notes after them.", "values": {"gap_slope_with_pressure_meV_per_GPa": -20.5, "gap_slope_with_log_volume_eV": 0.87, "least_direct_gap_slope_with_log_volume_eV": 0.87, "hydrostatic_bulk_modulus_GPa": 42.5}, "structure": {"cell": {"a": 7.441, "b": 11.796, "c": 11.88}, "sites": [["Ba", "4c", 0.0934, 0.25, 0.2384], ["Ba", "8d", 0.0807, 0.076, 0.8622], ["Al", "8d", 0.0593, 0.1256, 0.5374], ["As", "4c", 0.3148, 0.25, 0.4721], ["As", "4c", 0.4075, 0.25, 0.8258], ["As", "8d", 0.158, 0.559, 0.6136]], "relaxed_in": "r²SCAN+rVV10", "starting_structure": "a calculated one from the Materials Project"}, "ground_state": {"method": "r²SCAN+rVV10", "program": "dft", "energy_above_hull_meV_per_atom": 0, "band_gap_eV": 1.43, "magnetic_order": "none"}, "notes_on_the_results": {"notes": ["With 2% less and more volume (steps of 0.02 in ln V), and the shape and atoms relaxed, the pressure changes by +0.89 and −0.81 GPa, which is a bulk modulus of 42.5 GPa. Each 1% of volume changes a by 0.36%, b by 0.37% and c by 0.27%.", "The r²SCAN+rVV10 gap changes by −19 meV when squeezed and by +16 meV when stretched, so dE/d ln V is 0.87 eV and dE/dP is −20.5 meV per GPa.", "The gap stays direct, so the least direct gap has nearly the same slope.", "A slope of under 1 eV in the volume is within the method's error, so even its sign is unsure.", "The remaining notes are on the crystal's structure and ground state.", "An estimate puts this formula's other structure higher. It rests on a stored DFT result in the DFT code's r²SCAN, shifted by a fit to the scale of the DFT code's r²SCAN+rVV10. Only the shift depends on a structure that a learned potential relaxed."]}, "run_times": {"this_property": ["r²SCAN+rVV10 relaxation in a fixed cell, 6 runs (36 atoms, 54 k-points): from 27 s (1 step) to 67 s (4 steps) on 16 vCPUs (AMD EPYC), summing to 5.3 min.", "r²SCAN+rVV10 single point with band energies, 3 runs (36 atoms, 12 k-points): from 14 s (bands at 9 k-points) to 21 s (bands at 19 k-points) on 16 vCPUs (AMD EPYC), summing to 55 s.", "Together these used 99 vCPU-minutes."]}}